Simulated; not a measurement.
{"formula": "Mg3AlSn2", "space_group": "Cmmm", "property": "relaxed structure and formation energy", "method": {"name": "r²SCAN", "program": "dft", "known_error": "On alloys and other crystals with few anions or none in our tests, it missed measured formation enthalpies by 0.05 eV per atom and volumes by 1.5% on average. Its competing phases and elements may have used any of our builds. Put on one zero, their energies agreed within 0.13 meV per atom in nine of ten, but about one magnetic run in fifty ended in another state."}, "notes": ["A learned potential took the relaxation's first steps, and DFT finished it. No distortion of lower symmetry was looked for, except any that an order of spins or orbitals brings, so the crystal may be unstable against one.", "The values with spin–orbit coupling rest on a further run, with no atom moved. All the others leave it out.", "The hull is built from a list of measured and predicted phases of these elements, in the same method. Most of those were relaxed by a learned potential and then loosely by DFT, which in a few left the potential's cell as it was.", "The states at the Fermi level are averaged over about 0.1 eV.", "A label such as Mg1 counts that element's sites, in the structure's order.", "The formation energy is relative to hcp Mg, fcc Al and grey Sn.", "Our list of phases has no other structure of this formula, so none was compared.", "r²SCAN puts grey tin, the reference for Sn, about 0.1 eV per atom too far below white tin, the metal (against the real difference in Mehl et al., arXiv:2010.07168). So a metal's formation energy can be about 0.1 eV too high for each Sn atom, as our fit to measured intermetallics also finds, with a wide scatter. That changes its energy above the hull only where elemental Sn is a competing phase."], "caution": "Some of these results are doubtful; see the notes after them.", "structure": {"cell": {"a": 4.443, "b": 13.681, "c": 4.295}, "sites": [["Mg", "2a", 0, 0, 0], ["Mg", "4i", 0, 0.3362, 0], ["Al", "2c", 0.5, 0, 0.5], ["Sn", "4j", 0, 0.1568, 0.5]], "relaxed_in": "r²SCAN", "before_relaxation": {"source": "a calculated one from the Alexandria database", "space_group": "Cmmm", "cell": {"a": 4.413, "b": 13.963, "c": 4.349}, "sites": [["Mg", "2a", 0, 0, 0], ["Mg", "4i", 0, 0.3364, 0], ["Al", "2c", 0.5, 0, 0.5], ["Sn", "4j", 0, 0.1568, 0.5]]}}, "values": {"formation_energy_eV_per_atom": -0.048, "energy_above_hull_meV_per_atom": 147, "cohesive_energy_eV_per_atom": 2.59, "band_gap_eV": 0.0, "states_at_fermi_level_per_eV_per_atom": 0.36, "unenhanced_sommerfeld_coefficient_mJ_per_K2_per_mol_of_atoms": 0.85, "density_g_per_cm3": 4.29, "volume_Å3_per_atom": 21.76, "magnetic_order": "none", "formation_energy_with_spin_orbit_eV_per_atom": -0.047, "band_gap_with_spin_orbit_eV": 0.0, "states_at_fermi_level_with_spin_orbit_per_eV_per_atom": 0.36, "dimensions_of_bonding": 3, "is_polar": false, "nearest_neighbours_Å": {"Mg–Sn": 3.04, "Al–Sn": 3.09}, "neighbours": {"Mg1": "4 Sn at 3.04 Å, 4 Al at 3.09 Å and 4 Mg at 3.16 Å", "Mg2": "6 Sn (4 at 3.09 and 2 at 3.26 Å), 2 Al at 3.10 Å and 4 Mg (2 at 3.16 and 2 at 3.24 Å)", "Al": "4 Sn at 3.09 Å and 8 Mg (4 at 3.09 and 4 at 3.10 Å)", "Sn": "8 Mg (2 at 3.04, 4 at 3.09 and 2 at 3.26 Å), 2 Al at 3.09 Å and 2 Sn at 3.38 Å [cuboctahedron]"}, "lowest_mixture_of_other_formulas": [{"formula": "Mg2Sn", "space_group": "Fm-3m", "share_of_atoms": 0.75, "formation_energy_eV_per_atom": -0.26, "structure_is_from": "the Materials Project"}, {"formula": "Al", "share_of_atoms": 0.167}, {"formula": "Sn", "share_of_atoms": 0.083}], "energy_above_that_mixture_meV_per_atom": 147}, "notes_on_the_results": {"notes": ["In a separate calculation of its elastic constants at 0 K, a strain lowered the structure's energy, so it came out mechanically unstable. These values are for it undistorted.", "No moments survive from a start with parallel spins."]}, "run_times": {"relaxation_and_ground_state": ["The learned potential PET-MAD, first guess at the structure, which DFT may not use (6 atoms): 11 s on 4 vCPUs (AMD EPYC).", "r²SCAN single point, 3 runs (6 atoms): from 7 s (240 k-points, light settings) to 11 s (240 k-points, spin-polarised, light settings) on 4 vCPUs (Intel Xeon), summing to 28 s.", "r²SCAN relaxation (6 atoms, 288 k-points, 6 steps): 19 s on 4 vCPUs (Intel Xeon).", "r²SCAN relaxation (6 atoms, 672 k-points, 6 steps): 10 s on 16 vCPUs (AMD EPYC).", "r²SCAN single point with band energies (6 atoms, 336 k-points, bands at 286 k-points): 4 s on 16 vCPUs (AMD EPYC).", "r²SCAN single point with density of states (6 atoms, 189 k-points, 1,512-point k-mesh for the density of states): 20 s on 4 vCPUs (Intel Xeon).", "r²SCAN+SOC single point with density of states (6 atoms, 189 k-points, 1,512-point k-mesh for the density of states): 15 s on 16 vCPUs (AMD EPYC).", "Together these used 13 vCPU-minutes."]}}